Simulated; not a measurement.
{"formula": "Hf2Zr2C3", "space_group": "C2/m", "property": "surface energy and work function", "of": {"face": "(2 0 -1)", "termination": "Zr, with C at 0.55 Å beneath it as cut"}, "method": {"name": "r²SCAN on a slab", "program": "dft", "known_error": "In our r²SCAN tests, work functions were 0.2 eV too low on average and up to 0.7 (37 faces of 16 crystals), and five elements' mean surface energies within 21% of measurement; compounds' are untested."}, "notes": ["The surface stress is rough: in our test on one face of a metal, it went from 0.8 to 1.9 N/m with the mesh and the thickness.", "The cut breaks 25.2 Hf–Zr (3.22 to 3.42 Å), 16.8 Zr–C (2.41 Å), 8.4 Zr–Zr (3.29 Å) and 4.2 Hf–Hf (3.59 Å) bonds per nm², for the two new faces together.", "The slab is bare and stoichiometric. A learned potential (PET-OMat) chose its cut and starting positions, from which r²SCAN relaxed it. A reconstruction may have been missed, and no other thickness was tried.", "The values leave out spin–orbit coupling."], "structure": {"cell": {"a": 10.983, "b": 3.335, "c": 5.704, "beta": 100.93}, "sites": [["Hf", "4i", 0.1347, 0, 0.3637], ["Zr", "4i", 0.3759, 0, 0.118], ["C", "2a", 0, 0, 0], ["C", "4i", 0.2521, 0, 0.7438]], "relaxed_in": "r²SCAN", "starting_structure": "a calculated one from the Alexandria database", "slab": {"atoms": 28, "thickness_A": 17.3, "surface_cell": {"a": 3.33, "b": 7.32, "gamma": 76.8}}}, "values": {"surface_energy_J_per_m2": 2.61, "work_function_eV": 3.62, "tensile_surface_stress_averaged_over_directions_N_per_m": -0.2, "outer_atoms_move_out_from_slab_middle_A": {"Zr": -0.15}}, "ground_state": {"method": "r²SCAN", "program": "dft", "energy_above_hull_meV_per_atom": 18, "magnetic_order": "none"}, "run_times": {"this_property": ["The learned potential PET-OMat, first guess at the structure, which DFT may not use (7 atoms): 6 s on 4 vCPUs (AMD EPYC).", "The learned potential PET-OMat, screening and relaxations of candidate slabs, 3 runs (at most 112 atoms): from 47 s (1 face) to 2.6 min (15 faces) on 16 vCPUs (AMD EPYC), summing to 4.2 min.", "r²SCAN relaxation in a fixed cell, 4 runs (cell with vacuum): from 51 s (21 atoms, 121 k-points, 6 steps) to 2.0 min (42 atoms, 42 k-points, 6 steps) on 16 vCPUs (Intel Xeon), summing to 4.8 min.", "r²SCAN single point, 8 runs: from 29 s (7 atoms, 2,210 k-points) to 3.2 min (42 atoms, 90 k-points, cell with vacuum) on 16 vCPUs, summing to 9.5 min.", "Together these used 5.0 vCPU-hours.", "These runs were for 4 cuts of its faces together."]}}